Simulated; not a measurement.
{"formula": "Ti4C2SbS", "space_group": "P-6m2", "property": "relaxed structure and formation energy", "method": {"name": "r²SCAN", "program": "dft", "known_error": "On compounds other than oxides and halides in our tests, it missed measured formation enthalpies by 0.06 eV per atom and volumes by 1.6% on average. Its competing phases and elements may have used any of our builds. Put on one zero, their energies agreed within 0.13 meV per atom in nine of ten, but about one magnetic run in fifty ended in another state."}, "notes": ["A learned potential took the relaxation's first steps, and DFT finished it. No distortion of lower symmetry was looked for, except any that an order of spins or orbitals brings, so the crystal may be unstable against one.", "The values with spin–orbit coupling rest on a further run, with no atom moved. All the others leave it out.", "The hull is built from a list of measured and predicted phases of these elements, in the same method. Most of those were relaxed by a learned potential and then loosely by DFT, which in a few left the potential's cell as it was.", "In our tests the cohesive energies of 22 transition metals missed by 0.4 eV per atom on average, and a compound carries its elements' errors in proportion.", "The states at the Fermi level are averaged over about 0.1 eV.", "A label such as Ti1 counts that element's sites, in the structure's order.", "Our list of phases has no other structure of this formula, so none was compared."], "structure": {"cell": {"a": 3.216, "c": 12.224}, "sites": [["Ti", "2g", 0, 0, 0.3616], ["Ti", "2h", "1/3", "2/3", 0.1818], ["C", "2i", "2/3", "1/3", 0.2699], ["Sb", "1a", 0, 0, 0], ["S", "1d", "1/3", "2/3", 0.5]], "relaxed_in": "r²SCAN", "before_relaxation": {"source": "a calculated one from the Open Quantum Materials Database", "space_group": "P-6m2", "cell": {"a": 3.216, "c": 12.29}, "sites": [["Ti", "2g", 0, 0, 0.3624], ["Ti", "2h", "1/3", "2/3", 0.1826], ["C", "2i", "2/3", "1/3", 0.2704], ["Sb", "1a", 0, 0, 0], ["S", "1d", "1/3", "2/3", 0.5]]}}, "values": {"formation_energy_eV_per_atom": -1.095, "energy_above_hull_meV_per_atom": 8, "cohesive_energy_eV_per_atom": 6.03, "band_gap_eV": 0.0, "states_at_fermi_level_per_eV_per_atom": 0.43, "unenhanced_sommerfeld_coefficient_mJ_per_K2_per_mol_of_atoms": 1.01, "density_g_per_cm3": 5.6, "volume_Å3_per_atom": 13.69, "magnetic_order": "none", "formation_energy_with_spin_orbit_eV_per_atom": -1.095, "band_gap_with_spin_orbit_eV": 0.0, "states_at_fermi_level_with_spin_orbit_per_eV_per_atom": 0.43, "dimensions_of_bonding": 3, "is_polar": false, "nearest_neighbours_Å": {"Ti–C": 2.15, "Ti–S": 2.51, "Ti–Sb": 2.9}, "neighbours": {"Ti1": "3 C at 2.17 Å, 3 S at 2.51 Å and 10 Ti (3 at 2.88, 6 at 3.22 and 1 at 3.38 Å) [TiC₃S₃ octahedron, angles 80 to 96°]", "Ti2": "3 C at 2.15 Å, 9 Ti (3 at 2.88 and 6 at 3.22 Å) and 3 Sb at 2.90 Å", "C": "6 Ti (3 at 2.15 and 3 at 2.17 Å)", "Sb": "6 Ti at 2.90 Å and 6 Sb at 3.22 Å [anticuboctahedron]", "S": "6 Ti at 2.51 Å"}, "lowest_mixture_of_other_formulas": [{"formula": "Ti2CS", "space_group": "P6_3/mmc", "share_of_atoms": 0.5, "formation_energy_eV_per_atom": -1.427, "structure_is_from": "the Materials Project"}, {"formula": "Ti3C2Sb", "space_group": "P6_3/mmc", "share_of_atoms": 0.375, "formation_energy_eV_per_atom": -0.852, "structure_is_from": "OQMD"}, {"formula": "TiSb", "space_group": "P6_3/mmc", "share_of_atoms": 0.125, "formation_energy_eV_per_atom": -0.567, "structure_is_from": "the Materials Project"}], "energy_above_that_mixture_meV_per_atom": 8}, "notes_on_the_results": {"notes": ["Through its 3 C and 3 S, Ti1 shares a face with 1 Ti, edges with 9 Ti, and corners with 9 Ti (Ti–C/S–Ti 137 to 179°). Through its 3 C, Ti2 shares edges with 3 Ti, and corners with 9 Ti (Ti–C–Ti 97 to 179°). That count leaves out Sb.", "The formation energy is relative to ω-Ti (lower in r²SCAN than its usual form), graphite, rhombohedral Sb and orthorhombic S₈.", "No lower state came from starting with parallel or opposed spins."]}, "run_times": {"relaxation_and_ground_state": ["The learned potential PET-MAD, first guess at the structure, which DFT may not use (8 atoms): 10 s on 4 vCPUs (AMD EPYC).", "r²SCAN single point, 10 runs (8 atoms): from 7 s (363 k-points, light settings) to 16 s (363 k-points, spin-polarised, light settings) on 4 vCPUs (AMD EPYC), summing to 2.0 min.", "r²SCAN single point, 2 runs (16 atoms, 288 k-points, spin-polarised, light settings): 13 to 15 s each on 16 vCPUs (AMD EPYC).", "r²SCAN relaxation (8 atoms, 432 k-points, 6 steps): 22 s on 4 vCPUs (AMD EPYC).", "r²SCAN relaxation (8 atoms, 900 k-points, 5 steps): 10 s on 16 vCPUs (AMD EPYC).", "r²SCAN single point with band energies (8 atoms, 576 k-points, bands at 184 k-points): 21 s on 4 vCPUs (AMD EPYC).", "r²SCAN single point with density of states (8 atoms, 243 k-points, 1,944-point k-mesh for the density of states): 17 s on 4 vCPUs (AMD EPYC).", "r²SCAN+SOC single point with density of states (8 atoms, 243 k-points, 1,944-point k-mesh for the density of states): 19 s on 16 vCPUs (AMD EPYC).", "Together these used 28 vCPU-minutes."]}}